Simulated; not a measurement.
{"formula": "CuZn", "space_group": "Pm-3m", "property": "dilute substitutional solute", "of": {"solute": "Mn"}, "method": {"name": "r²SCAN supercell, relaxed in a fixed cell and corrected for its strain", "program": "dft", "known_error": "In pure non-magnetic metals, plain r²SCAN missed 22 measured heats of solution by 0.13 eV on average and up to 0.5, 32 changes of volume by 0.6 Å³ and up to 3.8, with transition metals' the worst, and 18 bindings with a vacancy by 0.07 eV and up to 0.2, and all three heats at saturation were 0.3 to 0.7 eV too high; no compound was checked."}, "notes": ["One atom of Mn took the place of one of Zn or Cu in a supercell of 64 atoms that repeats every 10.1 Å, and the atoms were relaxed in the fixed cell. Each of two unlike sites was calculated."], "caution": "The crystal's structure or ground state is in some doubt; see the notes after the results.", "structure": {"cell": {"a": 2.919}, "sites": [["Cu", "1a", 0, 0, 0], ["Zn", "1b", 0.5, 0.5, 0.5]], "relaxed_in": "r²SCAN", "starting_structure": "a measured one from the Crystallography Open Database"}, "values": {"replaces": "Zn", "heat_of_solution_from_its_element_eV": 0.07, "chemical_potential_of_the_replaced_atom_for_that_heat_from_its_element_eV": -0.18, "heat_of_solution_at_saturation_eV": 0.23, "change_of_volume_Å3_per_solute_atom": 1.8, "solute_moment_μB": 3.9}, "ground_state": {"method": "r²SCAN", "program": "dft", "energy_above_hull_meV_per_atom": 2, "magnetic_order": "none"}, "notes_on_the_results": {"notes": ["Its heat of solution on Zn is 0.07 eV, counted from antiferromagnetic δ-Mn (space group Im-3m, lower in r²SCAN than its usual form). That is for the growth of the host that favours the solute most, with a chemical potential, counted from the element at 0 K, of −0.18 eV for Zn, in equilibrium with solid Cu₅Zn₈ from the Materials Project and solid Cu₃Zn (structure by analogy). The heat would be 0.25 eV on Cu, in the growth that favours each. At saturation the heat on Zn is 0.23 eV, with chemical potentials, counted from the elements at 0 K, of −0.16 eV for Mn and −0.18 eV for Zn, in equilibrium with solid Cu₅Zn₈ from the Materials Project, solid Cu₃Zn (structure by analogy) and solid Mn₂Cu from our own calculations. That heat depends on how stable solid Cu₃Zn and solid Mn₂Cu really are, for which only a predicted structure was used. The higher the heat at saturation, the less dissolves.", "With the Mn on Zn, relaxing moves the nearest atoms: 8 Cu by 0.04 Å outwards; 6 Zn by 0.04 Å inwards. The Mn stays on the site, and as nearest neighbours has 8 Cu at 2.57 Å and 6 Zn at 2.88 Å. By the cell's stress and the host's bulk modulus, each atom of Mn would swell the crystal by 1.8 Å³, or 15% of a mean atom's volume. The Mn has a moment of 3.87 μB. A real solute's may fluctuate or be screened, which this calculation can't show, and its size and heat depend on it. The cell has a net moment of 4.25 μB, along the solute's.", "On Cu the Mn would change the volume by +3.8 Å³, has a moment of 3.72 μB, and has 8 Zn at 2.59 Å and 6 Cu at 2.87 Å.", "No site between the atoms was calculated. Each cell was relaxed again after the Mn had been pushed 0.3 Å off its place, so that no symmetry could hold it. That gained no more than 0.02 eV. A lower form may still have been missed. Zero-point motion and the entropy of vibrations are left out.", "The remaining notes are on the crystal's structure and ground state.", "Learned potentials relaxed some other structures of this formula and put them higher, and DFT didn't calculate them, so one may still be lower."]}, "run_times": {"this_property": ["Choice of a supercell: 2 s on 16 vCPUs (Intel Xeon).", "r²SCAN single point, 3 runs (2 atoms, 6,912 k-points): 4 to 6 s each on 4 vCPUs (AMD EPYC), summing to 14 s.", "r²SCAN single point, 4 runs (64 atoms, spin-polarised): from 18 s (3×3×3 k-mesh) to 2.0 min (6×6×6 k-mesh) on 16 vCPUs, summing to 4.5 min.", "r²SCAN relaxation in a fixed cell, 8 runs (64 atoms, 3×3×3 k-mesh): from 14 s (3 steps) to 7.0 min (spin-polarised, 5 steps) on 16 vCPUs, summing to 13 min.", "Together these used 4.6 vCPU-hours.", "Its runs, timed or not, include those on the perfect crystal, but not any shared ones behind its elements' energies and its competing phases."]}}